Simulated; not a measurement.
{"film": "amorphous Ga–Zn oxide (Ga:Zn = 2:1)", "defect": "two H in an oxygen vacancy", "method": "Plane-wave PAW DFT in VASP 6.6.1, with the potentials In_d, Ga_d_GW, Zn, O and H, at 450 eV, in a periodic amorphous cell of about 72 metal atoms, made self-consistent at the one k-point (¼, ¼, ¼). Each run begins with a rough one in PBEsol, which in a charged cell gives a BRMIX warning, as it starts from neutral atoms. Every run is a single point at a structure that r²SCAN relaxed in our DFT code, in a cell that a learned potential had quenched. A defect's structure is a minimum from a search about one site. It needn't be the lowest there, nor its charge the stable one. The cell has one defect for about 100 O, and a uniform background cancels any charge. Its O are matched to the perfect film's by the least movement, which also names any vacant site, and a distance from the defect is from the nearest of that site and its H. r²SCAN and LAK are meta-GGAs, and HSE06 is a screened hybrid. A shift is a core electron's binding energy, as XPS sees it, less its element's mean in the perfect cell. An initial-state shift has no hole, and is that of the depth of r²SCAN's 1s level, for the metals too. A shift with the hole comes from the cost in total energy of taking an electron from one atom's O 1s, In 3d, Ga 2p or Zn 2p shell and out of the cell, while the valence electrons relax, without spin, and the atoms and the other core electrons are held. That cost less the 1s level's depth is set against its mean over eight O, or two atoms of that metal, drawn at random from the perfect cell, and the difference is added to the initial-state shift. A defect's cell is aligned with the perfect one on the levels of the half of the atoms that lie furthest from the defect. The atoms described are any hydroxyl's O, the nearest metal to any H on metal and, where electrons are trapped, the nearby metal or pair of metals whose spheres gain most s electrons in r²SCAN. Beside an H, those must also match the metals that hold the electrons in our DFT code. If that leaves no O or no metal, the most changed one is added, which is that within 4 Å whose 1s level the defect moves most, up or down. In, Ga and Zn count as bonded to O within 2.65, 2.35 and 2.5 Å, and to H within 2.45, 2.2 and 2.25, and H to O within 1.3.", "film's_making": "The film is modelled by 8 cubic, periodic and stoichiometric cells of 168 atoms, with no surface and no hydrogen of their own. A learned potential cooled each from a melt, at 10 K/ps from 1,900 to 700 K, at no pressure. r²SCAN relaxed the cells to zero pressure, though a cube keeps a shear stress of about 1 GPa, and aged them: it put a vacancy (neutral, and +2) or a proton at each O, or a hydride beside each metal atom, relaxed, undid that and relaxed again, and kept any form that was over 0.04 eV lower with no O–O or metal–metal bond. A wider search can still find lower ones. A sputtered or ALD film isn't made so, and its structure may differ.", "known_errors": "An initial-state shift can have the wrong sign beside a defect: in our first 450 or so defects, r²SCAN's hole added 0.4 to 1.0 eV at a hydroxyl, and took 0.3 to 1.0 eV from a metal with trapped electrons, 0.2 ± 0.1 from a hydride's metal and 0.1 ± 0.2 from an O beside a vacancy. Beside a charged defect that was alone, with no free carriers, the shifts would be roughly 0.2 eV higher for each positive charge and lower for each negative one, which can be 100% of them, and that isn't added. The few drawn atoms leave the zero of the shifts with a hole unsure by about 0.04 eV, or 8% of a shift of 0.5 eV. In five defects' cells, a cutoff of 600 eV or four k-points moved r²SCAN's shifts by at most 0.01 eV, or 2% of their mean size. Between gases, such shifts were within about 5% of those of PySCF with all electrons, though each metal had only two or three gases. No larger cell was tried, and no second code has repeated a film.", "lab_check": "Against hydroxyls' measured O 1s shifts in eight crystalline hydroxides and oxyhydroxides, r²SCAN's were 14% (0.16 eV) off on average, mostly too small, which passes our bar of 25%. LAK's and HSE06's were 12% off. In amorphous InGaZnO₄, ZnGa₂O₄ and ZnAl₂O₄, seven separations of O 1s from a metal's line, less the same in that metal's own oxide, were 92% (0.23 eV) off in r²SCAN, which misses that bar, though the sources themselves scatter by 0.1 to 0.3 eV. The shifts of metal–metal bonds in GaSe and InSe had the right sign and were 33% too small, but are too few for a test. No shift at a vacancy or a hydride was checked.", "series": "XPS shifts: pairs of H in oxygen vacancies in amorphous Ga–Zn oxide (Ga:Zn = 2:1)", "cell": {"name": "cell 5, site 164", "atoms_with_no_defect": "Ga48 Zn24 O96", "side_Å": 12.79, "film's_density_g/cm³": 5.08}, "charge": "0", "hydrogen_is": "two H on metals", "metals_about_the_vacant_site_in_the_perfect_film": "Ga2Zn", "atoms_within_4_Å_of_the_defect_or_described_below,_by_their_numbers_in_this_cell,_xyz_in_Å": "the vacant site: 0.41 -0.19 -0.29; H 167: 0.00 0.00 0.00; H 168: 1.85 -0.24 -1.47; Ga 21: 2.04 -1.11 -0.21; Ga 15: -0.34 1.24 -0.96; Zn 70: -0.92 -1.55 0.25; O 127: 0.84 -2.49 0.22; O 110: 3.66 1.35 -2.06; Zn 60: 4.33 -0.42 -1.66; O 136: -2.06 -0.23 1.60; O 116: 3.66 -1.94 -0.63; O 150: 2.51 0.04 1.27; O 72: 0.19 -1.91 -2.70; O 93: -2.24 -0.84 -1.26; O 125: -1.98 1.82 -0.30; O 85: 0.79 2.59 -0.49; O 130: -0.61 0.92 -2.74; Zn 52: 1.65 2.06 1.21; O 117: 0.56 1.08 2.68; Ga 44: -3.10 0.34 -0.01; Ga 46: -1.27 -0.82 -2.86; Ga 42: -1.27 1.04 2.76; Ga 18: 3.16 1.74 -3.74; Zn 57: 0.49 -3.53 -1.57; Ga 26: 1.10 -2.65 -4.16; O 121: 2.64 0.52 -5.02; O 123: 1.70 2.87 -3.51; O 157: -2.34 -2.84 0.65; O 112: 5.21 0.73 -0.14; Ga 0: 1.84 -0.25 3.26; O 104: 1.97 -3.76 -2.94; Ga 20: 4.57 2.49 -0.85; O 159: 5.21 -0.68 -3.44; Ga 11: 4.42 0.05 1.54", "atoms": [{"line": "O 1s of atom 116", "is": "the most changed O within 4 Å", "neighbours_(and_how_many_O_each_metal_has)": "Ga at 1.84 Å (4 O), Ga at 1.87 Å (3 O), Zn at 1.95 Å (4 O)", "from_the_defect_Å": 2.62, "in_the_perfect_film": "Ga at 1.86 Å (4 O), Ga at 1.90 Å (4 O), Zn at 1.94 Å (4 O)", "moved_from_there_Å": 0.21, "initial-state_shift_in_r²SCAN_eV": -0.03, "of_which_the_change_from_the_perfect_film_eV": -0.53, "shift_with_the_hole_eV": {"r²SCAN": -0.06, "LAK": -0.06, "HSE06": -0.08}}, {"line": "Ga 2p of atom 15", "is": "the nearest metal to an H on metal", "neighbours": "O at 1.82, 1.83 and 1.86 Å; H at 1.60 Å; nearest metal Ga at 2.95 Å", "from_the_defect_Å": 1.6, "in_the_perfect_film": "O at 1.81, 1.82, 1.83 and 1.87 Å; nearest metal Zn at 2.93 Å", "moved_from_there_Å": 0.16, "initial-state_shift_in_r²SCAN_eV": 0.14, "of_which_the_change_from_the_perfect_film_eV": 0.32, "shift_with_the_hole_eV": {"r²SCAN": -0.07, "LAK": -0.04, "HSE06": -0.08}}, {"line": "Ga 2p of atom 21", "is": "the nearest metal to an H on metal", "neighbours": "O at 1.87, 1.87 and 1.93 Å; H at 1.55 Å; nearest metal Zn at 2.80 Å", "from_the_defect_Å": 1.55, "in_the_perfect_film": "O at 1.84, 1.86, 1.86 and 1.88 Å; nearest metal Zn at 2.84 Å", "moved_from_there_Å": 0.34, "initial-state_shift_in_r²SCAN_eV": -0.06, "of_which_the_change_from_the_perfect_film_eV": -0.4, "shift_with_the_hole_eV": {"r²SCAN": -0.24, "LAK": -0.23, "HSE06": -0.27}}], "other_atoms_within_4_Å": {"columns": "the atom (and its neighbours), its distance from the defect in Å, its initial-state shift in r²SCAN, and the change in that from the perfect film, in eV", "rows": ["Zn 70 (4 O and 1 H, was 5 O) 1.82 0.67 0.48", "O 127 (GaZn3) 2.39 0.41 0.35", "O 110 (Ga2Zn) 2.48 -0.62 -0.25", "Zn 60 (4 O) 2.49 0.20 -0.05", "O 136 (Ga3Zn) 2.62 0.34 0.09", "O 150 (Ga3Zn) 2.62 0.31 -0.11", "O 72 (Ga2Zn) 2.66 -0.39 -0.05", "O 93 (Ga2Zn2) 2.70 0.10 0.13", "O 125 (Ga3) 2.71 0.06 -0.03", "O 85 (Ga2Zn) 2.75 -0.03 0.07", "O 130 (Ga2Zn) 2.88 0.12 0.09", "Zn 52 (5 O) 2.90 -0.12 0.00", "O 117 (Ga2Zn) 2.95 -0.04 0.02", "Ga 44 (5 O) 3.12 0.13 0.03", "Ga 46 (4 O) 3.13 -0.16 0.04", "Ga 42 (4 O) 3.21 0.25 0.03", "Ga 18 (4 O) 3.28 -0.43 -0.08", "Zn 57 (4 O) 3.56 0.14 0.06", "Ga 26 (4 O) 3.69 -0.15 0.04", "O 121 (Ga2Zn) 3.72 0.10 -0.01", "O 123 (Ga2Zn) 3.73 -0.16 0.02", "O 157 (Ga2Zn2) 3.73 -0.40 -0.01", "O 112 (Ga3Zn) 3.74 -0.21 -0.13", "Ga 0 (5 O) 3.75 0.17 0.00", "O 104 (Ga2Zn) 3.82 0.01 0.04", "Ga 20 (5 O) 3.90 -0.14 -0.14", "O 159 (Ga2Zn) 3.92 0.17 -0.07", "Ga 11 (5 O) 3.97 -0.09 -0.06"]}, "initial-state_shifts_in_r²SCAN_of_the_cell's_95_O": {"mean_change_from_the_perfect_film_of_the_17_within_4_Å_eV": -0.02, "greatest_eV": {"here": 0.88, "at_the_same_sites_in_the_perfect_film": 0.9}, "number_over_+0.8_eV": {"here": 1, "at_the_same_sites_in_the_perfect_film": 1}}, "mean_seconds_for_one_hole_on_16_vCPUs,_with_the_last_two_starting_from_r²SCAN's_orbitals": {"the start in PBEsol": 295, "r²SCAN": 336, "LAK": 355, "HSE06": 2709}, "run_times": ["r²SCAN ground state, with core levels and field gradients, in VASP, 2 runs (168 to 169 atoms): 615 to 681 s each on 16 vCPUs (AMD EPYC).", "single points with a core hole in r²SCAN, then LAK, then HSE06, in VASP, 3 runs (169 atoms): 1,768 to 5,320 s each on 16 vCPUs (AMD EPYC).", "LAK ground state, with core levels and field gradients, in VASP (169 atoms): 1,073 s on 16 vCPUs (AMD EPYC).", "HSE06 ground state, with core levels and field gradients, in VASP (169 atoms): 4,736 s on 16 vCPUs (AMD EPYC)."]}